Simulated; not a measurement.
{"formula": "V4SbTe8", "space_group": "F-43m", "property": "Mössbauer parameters", "of": {"nucleus": "121Sb"}, "method": {"name": "r²SCAN+rVV10", "program": "dft", "known_error": "In our tests its isomer shifts missed 16 measured ones by 0.5 mm/s on average, and its quadrupole couplings missed 83 measured ones of various elements, three of them Sb's, by 10% in the median."}, "notes": ["The parameters are for atoms at rest. Velocities are for the γ ray of 37.13 keV.", "The hyperfine field rests on the calculated magnetic order, leaves out its orbital and dipolar parts, and isn't given as a value. At Sb in Pd₂MnSb it was 15% too large (Phys. Rev. C 13, OSTI 7362589).", "The isomer shift is against InSb, from the density at the nucleus by a straight line that is fitted to the measured shifts of 16 sites. In our tests that line put InSb itself at +0.47 mm/s, and not at zero. How well it ranks similar crystals hasn't been tested.", "The values leave out spin–orbit coupling.", "The remaining notes are on the crystal's structure and ground state.", "r²SCAN+rVV10 can give a metal moments that are too large, or that the real one lacks, and can choose the wrong order."], "structure": {"cell": {"a": 11.331}, "sites": [["V", "16e", 0.3917, 0.3917, 0.3917], ["Sb", "4a", 0, 0, 0], ["Te", "16e", 0.1443, 0.1443, 0.1443], ["Te", "16e", 0.6277, 0.6277, 0.6277]], "relaxed_in": "r²SCAN+rVV10", "starting_structure": "a calculated one from the Alexandria database"}, "values": {"sites": {"Sb": {"isomer_shift_mm_per_s": -3.02, "quadrupole_coupling_mm_per_s": 0, "contact_hyperfine_field_T": null}}}, "ground_state": {"method": "r²SCAN+rVV10", "program": "dft", "energy_above_hull_meV_per_atom": 83, "magnetic_order": "ferromagnetic"}, "notes_on_the_results": {"notes": ["At Sb the calculation gives a contact hyperfine field of −20.2 T, counted as positive along the crystal's net spin moment.", "By Löwdin's projections, Sb's valence shell holds 1.76 s and 2.97 p electrons. These counts move charge from anions to cations, so they compare only between sites with like neighbours, and to about 0.03 electron. In a few test crystals an s electron was worth about −19 mm/s of shift, and a p electron +1."]}, "run_times": {"this_property": ["r²SCAN+rVV10 single point with electric field gradients, 2 runs (13 atoms, spin-polarised): 27 s (6×6×6 k-mesh) and 50 s (8×8×8 k-mesh) on 16 vCPUs (AMD EPYC).", "r²SCAN+rVV10 single point (13 atoms, 6×6×6 k-mesh, spin-polarised): 40 s on 16 vCPUs (AMD EPYC).", "Together these used 31 vCPU-minutes."]}}